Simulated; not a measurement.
{"formula": "Ba2ZnN2", "space_group": "I4/mmm", "property": "band gap under pressure", "method": {"name": "r²SCAN, from cells of slightly less and more volume with the shape and atoms relaxed, at 0 K", "program": "dft", "known_error": "In our tests of r²SCAN on nine mostly stiff crystals without moments, the gap's dE/d ln V was on average 1.0 eV from the measured one and its dE/dP 7 meV per GPa, though a soft crystal's error per GPa can be many times that."}, "values": {"gap_slope_with_pressure_meV_per_GPa": -35.8, "gap_slope_with_log_volume_eV": 2.04, "least_direct_gap_slope_with_log_volume_eV": 3.44, "hydrostatic_bulk_modulus_GPa": 57.0}, "structure": {"cell": {"a": 4.175, "c": 12.906}, "sites": [["Ba", "4e", 0, 0, 0.3444], ["Zn", "2a", 0, 0, 0], ["N", "4e", 0, 0, 0.1409]], "relaxed_in": "r²SCAN", "starting_structure": "a measured one from the Crystallography Open Database"}, "ground_state": {"method": "r²SCAN", "program": "dft", "energy_above_hull_meV_per_atom": 0, "band_gap_eV": 0.73, "magnetic_order": "none"}, "notes_on_the_results": {"notes": ["With 2% less and more volume (steps of 0.02 in ln V), and the shape and atoms relaxed, the pressure changes by +1.20 and −1.08 GPa, which is a bulk modulus of 57.0 GPa. Each 1% of volume changes a by 0.41% and c by 0.17%.", "The r²SCAN gap changes by −40 meV when squeezed and by +41 meV when stretched, so dE/d ln V is 2.04 eV and dE/dP is −35.8 meV per GPa.", "The least direct gap changes by −69 meV when squeezed and by +68 meV when stretched, so its dE/d ln V is 3.44 eV and its dE/dP is −60.4 meV per GPa.", "The remaining notes are on the crystal's structure and ground state.", "At its size, the gap in r²SCAN is typically 20 to 40% too narrow, by our tests, and can be under half the real one."]}, "run_times": {"this_property": ["r²SCAN relaxation in a fixed cell, 5 runs (5 atoms, 400 k-points): from 5 s (1 step) to 15 s (4 steps) on 4 vCPUs (AMD EPYC), summing to 57 s.", "r²SCAN single point with band energies, 3 runs (5 atoms, 243 k-points, bands at 39 k-points): 4 s each on 4 vCPUs (AMD EPYC), summing to 12 s.", "Together these used 4.6 vCPU-minutes."]}}